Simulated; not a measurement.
{"material": "amorphous SiO₂/largely crystalline HfO₂ with an oxide layer of 75% Zr and 25% Sn", "family": "dipole layers between amorphous silica and largely crystalline hafnia", "design": {"dopant": "Zr", "codopant": "Sn", "share": 25}, "added_cations_1e14_per_cm2": {"Sn": 1.81, "Zr": 5.44}, "method": "Learned potentials made this structure. NEP89 quenched the two films, and PET-MAD relaxed them, and then, with every mass set to 25 u, melted the middle of the stack at 5000 K, held it at 3200 K for 4.5 ps, cooled it to 1400 K in 9 ps and then to 100 K, and relaxed it. r²SCAN at 500 eV (PAW, Γ point, dipole correction) then relaxed it for up to 12 steps, towards 0.12 eV/Å. Atoms tagged 0 stayed where the potentials put them, and those tagged 2 moved as one body. The undoped stacks' and crystalline oxides' values were calculated beforehand in the DFT code, with the same PAW files. A threshold shift is the vacuum step of a blank, which is the same stack with a layer of HfO₂, less this stack's.", "check_against_measurements": "This method missed its check: for six elements, differences between mean shifts were 0.32 V off, where 0.25 was allowed and predicting no change gives 0.44. That supports a large change's direction, and not its size. The other quantities are unchecked. No measured shift was compared for Sn. No measured shift was compared for Zr.", "limits": "There is no silicon channel, gate metal or fixed charge, and the layer was put at the interface by hand. The potentials have no explicit long-range electrostatics. PET-MAD's energies favour large dipoles more than r²SCAN's do, so it probably exaggerates differences between layers. The slab's free faces can set its gap. The melt's height is fixed by an assumed volume for each oxide, which the added thickness mostly repeats.", "note": "This is one small glass. Its step scatters from glass to glass by 0.6 to 1.2 V, depending on the layer, so only the mean of many is a prediction. A state's shares are as the DFT code divides it among the atoms, and another division would give other shares.", "zero_of_the_shifts": "The blank only adds HfO₂ to HfO₂, which should shift nothing, yet its vacuum step lies 0.26 ± 0.05 V from that of the stack with no layer, for an unknown cause. So the zero of these shifts is unsure by about that much, and those from the blank were mostly more negative than the measured ones. This layer's mean shift is negative from the blank and positive from the stack with no layer, so the calculation doesn't show which way it moves a threshold.", "threshold_shift_of_all_cells_V": {"mean": -0.15, "standard_error": 0.069, "cells": 124, "mean_from_the_stack_with_no_layer": 0.107}, "r2SCAN": {"vacuum_step_hafnia_less_silica_eV": -2.88, "slab_gap_eV": 3.177, "highest_filled_state_shares": {"Si": 0.03, "O": 0.96, "Hf": 0.01, "Sn": 0.0, "Zr": 0.0}, "lowest_empty_state_shares": {"Si": 0.01, "O": 0.47, "Hf": 0.36, "Sn": 0.13, "Zr": 0.03}, "threshold_shift_V": 1.4, "largest_force_left_eV_per_angstrom": 0.244, "dopants": {"Sn": {"effective_coordination_number": 5.82, "oxygen_bond_angstrom": 2.063, "share_of_its_oxygens_on_Si": 0.23, "share_of_its_oxygens_on_Hf": 0.69}, "Zr": {"effective_coordination_number": 5.69, "oxygen_bond_angstrom": 2.102, "share_of_its_oxygens_on_Si": 0.43, "share_of_its_oxygens_on_Hf": 0.5}}, "Si_O_Si_bridges": 41, "oxygens_on_one_Si": 14, "O_O_bonds": 0}, "structure_from_the_learned_potentials": {"cell_angstrom": [10.5, 10.5, 29.0], "elements": "Si O Si O O O O O O Si O O Si O O O Si O O O Si O O O Si O O O O O Si O Si Si Si Si Si Si O O O O O Si Si O O O Si O O Si O Si Si O O Si O Si O O O O Si O O O O O Si O O Hf O O O O O O O O Hf Hf O Hf O O Hf O O O O O O O O O Hf Hf Hf Hf Hf Hf Hf O Hf O O O O O Hf Hf Hf Hf O O O Hf O O O Hf O O O Hf O O O O O Hf Hf O O O O Hf O Hf O O O Sn Zr O Zr O O O O O Zr O O O Zr O O Sn O Zr O O O Zr", "tags": "001010011000010001111111000001010000111000110110110101100110010001101110211221221112112121212112221212111221111211212211222211222212122112121221111111111111111111111111", "positions_angstrom": [[4.132, 8.754, 5.844], [2.688, 8.373, 5.142], [9.835, 0.954, 13.684], [7.721, 10.191, 6.205], [7.906, 8.406, 12.497], [3.812, 10.216, 6.451], [1.936, 1.716, 5.962], [3.599, 3.333, 9.798], [5.206, 9.704, 10.887], [5.612, 3.394, 6.555], [0.353, 2.418, 8.052], [10.269, 0.332, 6.558], [8.254, 7.881, 8.379], [9.359, 2.962, 10.208], [8.756, 3.938, 7.814], [3.432, 5.638, 8.262], [9.342, 2.672, 8.645], [3.437, 0.977, 10.892], [1.427, 6.722, 12.712], [5.249, 5.098, 12.974], [4.113, 8.461, 11.012], [5.063, 7.162, 11.331], [10.121, 2.033, 12.503], [1.507, 6.275, 9.993], [0.407, 1.832, 6.513], [3.043, 1.366, 8.231], [9.001, 9.326, 8.362], [4.945, 4.82, 6.132], [0.233, 7.231, 5.463], [9.784, 6.745, 11.35], [9.237, 6.753, 5.902], [3.438, 8.036, 9.58], [8.638, 3.799, 6.187], [2.546, 6.866, 8.887], [3.883, 5.871, 6.707], [1.753, 7.31, 5.989], [0.749, 6.037, 11.448], [4.942, 6.823, 16.377], [5.772, 1.916, 10.296], [9.83, 2.774, 5.686], [2.514, 5.866, 5.812], [5.71, 3.415, 8.16], [1.308, 2.176, 10.411], [1.206, 2.331, 15.946], [7.04, 8.724, 5.986], [7.985, 3.383, 14.173], [2.83, 9.548, 14.703], [8.46, 1.379, 8.167], [5.218, 3.33, 9.686], [0.245, 10.159, 13.452], [4.424, 7.41, 6.732], [8.265, 7.224, 11.454], [5.634, 8.903, 5.181], [5.719, 5.735, 11.592], [0.127, 2.913, 11.244], [9.16, 6.843, 7.525], [8.917, 5.226, 5.474], [2.774, 1.938, 9.777], [7.864, 7.492, 9.886], [3.354, 1.25, 6.663], [6.888, 8.104, 7.507], [0.55, 4.419, 11.636], [7.098, 3.296, 5.89], [4.581, 2.198, 6.151], [8.854, 0.055, 7.317], [5.498, 1.155, 12.755], [8.296, 0.494, 14.009], [1.863, 7.658, 7.609], [7.336, 5.945, 11.974], [5.72, 4.694, 10.372], [5.016, 0.788, 11.252], [8.114, 7.74, 5.239], [9.246, 1.469, 23.804], [6.965, 1.436, 18.319], [8.202, 4.968, 20.182], [6.437, 1.467, 23.854], [9.247, 4.971, 23.802], [8.298, 10.296, 18.33], [1.507, 3.218, 22.042], [4.003, 8.468, 23.805], [5.551, 8.418, 19.825], [0.236, 4.81, 19.674], [1.707, 8.406, 18.6], [0.041, 10.216, 23.431], [3.017, 3.304, 18.138], [4.346, 3.218, 19.708], [3.997, 1.474, 23.8], [0.474, 6.795, 18.058], [7.875, 1.468, 22.331], [5.797, 6.767, 17.862], [4.038, 6.717, 21.845], [2.988, 8.776, 12.102], [9.253, 8.47, 23.805], [8.343, 3.257, 18.21], [10.07, 4.835, 16.273], [3.994, 4.971, 23.806], [6.436, 4.967, 23.855], [4.032, 3.225, 21.845], [9.543, 6.798, 16.093], [5.291, 6.718, 23.431], [7.165, 8.561, 18.277], [2.626, 4.969, 22.329], [9.52, 3.148, 19.813], [9.606, 6.671, 19.736], [4.391, 6.754, 19.766], [6.757, 3.218, 22.042], [0.044, 6.718, 23.426], [2.977, 8.487, 20.209], [2.914, 6.655, 18.405], [0.272, 8.379, 20.054], [8.152, 1.527, 20.175], [9.283, 3.217, 21.848], [1.759, 4.994, 18.399], [4.025, 10.071, 16.06], [7.874, 4.968, 22.331], [4.473, 10.174, 19.714], [9.286, 10.217, 21.847], [1.188, 4.969, 23.852], [5.813, 10.188, 18.016], [9.644, 10.189, 19.769], [1.187, 1.467, 23.858], [6.444, 8.47, 23.856], [6.761, 10.217, 22.039], [5.287, 3.218, 23.429], [4.092, 8.142, 16.631], [5.469, 1.464, 19.852], [6.762, 6.72, 22.044], [5.294, 10.216, 23.429], [1.51, 10.219, 22.043], [4.037, 10.215, 21.848], [8.237, 8.429, 20.099], [9.287, 6.72, 21.845], [2.952, 1.449, 20.101], [2.63, 8.469, 22.331], [2.623, 1.469, 22.332], [0.222, 1.529, 19.865], [2.867, 4.878, 20.166], [1.513, 6.72, 22.037], [3.148, 10.074, 18.172], [0.037, 3.217, 23.431], [2.134, 1.071, 16.436], [7.879, 8.468, 22.332], [1.194, 8.467, 23.854], [5.668, 3.238, 18.039], [5.444, 5.022, 19.847], [8.758, 3.354, 16.04], [6.97, 4.957, 18.351], [2.235, 3.41, 15.365], [6.836, 5.109, 14.213], [5.88, 9.878, 14.965], [0.589, 2.762, 17.472], [8.072, 8.438, 16.381], [8.357, 6.602, 14.493], [7.535, 1.753, 16.374], [6.422, 1.53, 14.492], [0.578, 10.081, 18.268], [8.348, 6.666, 18.19], [4.19, 5.398, 16.36], [7.36, 8.599, 14.455], [5.905, 7.005, 15.076], [4.798, 1.448, 15.966], [1.747, 1.26, 18.451], [5.568, 3.454, 14.794], [4.143, 3.378, 16.128], [7.289, 4.857, 16.366], [0.464, 7.769, 15.253], [10.352, 1.912, 15.089], [1.531, 8.598, 13.57]]}, "structure_after_r2SCAN": {"cell_angstrom": [10.5, 10.5, 29.0], "elements": "Si O Si O O O O O O Si O O Si O O O Si O O O Si O O O Si O O O O O Si O Si Si Si Si Si Si O O O O O Si Si O O O Si O O Si O Si Si O O Si O Si O O O O Si O O O O O Si O O Hf O O O O O O O O Hf Hf O Hf O O Hf O O O O O O O O O Hf Hf Hf Hf Hf Hf Hf O Hf O O O O O Hf Hf Hf Hf O O O Hf O O O Hf O O O Hf O O O O O Hf Hf O O O O Hf O Hf O O O Sn Zr O Zr O O O O O Zr O O O Zr O O Sn O Zr O O O Zr", "tags": "001010011000010001111111000001010000111000110110110101100110010001101110211221221112112121212112221212111221111211212211222211222212122112121221111111111111111111111111", "positions_angstrom": [[4.132, 8.754, 5.844], [2.688, 8.373, 5.142], [10.317, 0.711, 13.623], [7.721, 10.191, 6.205], [8.385, 8.244, 12.338], [3.812, 10.216, 6.451], [1.936, 1.716, 5.962], [3.752, 3.167, 9.949], [5.453, 9.465, 10.65], [5.612, 3.394, 6.555], [0.353, 2.418, 8.052], [10.269, 0.332, 6.558], [8.254, 7.881, 8.379], [9.49, 2.89, 10.236], [8.756, 3.938, 7.814], [3.432, 5.638, 8.262], [9.342, 2.672, 8.645], [3.631, 0.735, 10.827], [1.525, 6.64, 12.582], [5.414, 5.105, 13.016], [4.355, 8.263, 10.889], [5.199, 6.872, 10.984], [10.453, 1.823, 12.474], [1.579, 6.147, 9.943], [0.407, 1.832, 6.513], [3.043, 1.366, 8.231], [9.001, 9.326, 8.362], [4.945, 4.82, 6.132], [0.233, 7.231, 5.463], [9.867, 6.289, 11.162], [9.237, 6.753, 5.902], [3.4, 8.041, 9.6], [8.638, 3.799, 6.187], [2.546, 6.866, 8.887], [3.883, 5.871, 6.707], [1.753, 7.31, 5.989], [0.897, 5.818, 11.374], [5.53, 6.416, 16.25], [5.924, 1.667, 10.091], [9.83, 2.774, 5.686], [2.514, 5.866, 5.812], [5.71, 3.415, 8.16], [1.436, 1.941, 10.37], [1.542, 2.463, 15.859], [7.04, 8.724, 5.986], [8.294, 3.06, 13.819], [3.32, 9.249, 14.816], [8.46, 1.379, 8.167], [5.35, 3.14, 9.681], [0.801, 9.973, 13.47], [4.424, 7.41, 6.732], [8.468, 7.0, 11.321], [5.634, 8.903, 5.181], [5.85, 5.552, 11.55], [0.315, 2.744, 11.193], [9.16, 6.843, 7.525], [8.917, 5.226, 5.474], [2.918, 1.781, 9.801], [7.915, 7.389, 9.857], [3.354, 1.25, 6.663], [6.888, 8.104, 7.507], [0.854, 4.199, 11.639], [7.098, 3.296, 5.89], [4.581, 2.198, 6.151], [8.854, 0.055, 7.317], [5.83, 0.837, 12.532], [8.806, 0.174, 13.866], [1.863, 7.658, 7.609], [7.452, 5.843, 11.948], [5.987, 4.344, 10.519], [5.237, 0.528, 11.054], [8.114, 7.74, 5.239], [10.178, 1.012, 23.471], [7.792, 1.013, 18.069], [9.054, 4.497, 19.833], [7.369, 1.009, 23.522], [10.178, 4.514, 23.469], [9.159, 9.867, 18.059], [2.439, 2.761, 21.71], [4.934, 8.01, 23.472], [6.455, 8.035, 19.575], [1.104, 4.443, 19.614], [2.62, 7.901, 18.055], [0.973, 9.759, 23.098], [3.879, 2.834, 17.836], [5.217, 2.77, 19.423], [4.929, 1.017, 23.467], [1.336, 6.2, 17.708], [8.806, 1.011, 21.998], [6.533, 6.389, 17.625], [4.97, 6.26, 21.513], [3.502, 8.544, 12.209], [10.184, 8.012, 23.472], [9.144, 2.828, 17.807], [10.584, 4.315, 15.716], [4.926, 4.514, 23.473], [7.368, 4.51, 23.523], [4.964, 2.768, 21.512], [10.159, 6.302, 15.794], [6.223, 6.261, 23.098], [8.018, 8.15, 18.024], [3.557, 4.512, 21.996], [10.397, 2.743, 19.385], [10.493, 6.226, 19.394], [5.276, 6.386, 19.479], [7.689, 2.761, 21.709], [0.976, 6.261, 23.094], [3.85, 8.127, 19.776], [3.738, 6.128, 18.271], [1.18, 7.892, 19.597], [9.046, 1.166, 19.844], [10.215, 2.76, 21.515], [2.564, 4.497, 18.257], [4.853, 9.628, 15.813], [8.806, 4.511, 21.998], [5.306, 9.75, 19.376], [10.218, 9.759, 21.514], [2.119, 4.512, 23.52], [6.641, 9.722, 17.663], [10.589, 9.702, 19.414], [2.118, 1.01, 23.526], [7.375, 8.012, 23.524], [7.692, 9.76, 21.706], [6.218, 2.761, 23.096], [4.561, 7.681, 16.585], [6.343, 0.965, 19.593], [7.694, 6.262, 21.712], [6.226, 9.759, 23.096], [2.442, 9.761, 21.71], [4.968, 9.758, 21.515], [9.151, 7.968, 19.79], [10.218, 6.262, 21.512], [3.821, 1.016, 19.806], [3.561, 8.012, 21.998], [3.555, 1.012, 21.999], [1.097, 1.076, 19.488], [3.741, 4.303, 19.915], [2.445, 6.263, 21.704], [4.006, 9.875, 17.778], [0.969, 2.76, 23.098], [2.579, 1.21, 16.162], [8.81, 8.011, 21.999], [2.125, 8.009, 23.521], [6.594, 2.79, 17.936], [6.285, 4.638, 19.596], [9.12, 2.989, 15.636], [7.737, 4.519, 18.119], [2.57, 3.478, 15.148], [7.176, 4.866, 14.002], [6.49, 9.539, 14.631], [1.273, 2.852, 17.498], [8.827, 8.06, 16.137], [8.881, 6.262, 14.238], [7.98, 1.38, 16.072], [6.881, 1.233, 14.164], [1.504, 9.64, 17.911], [9.177, 6.216, 17.846], [4.874, 4.953, 16.153], [8.018, 8.304, 14.282], [6.466, 6.769, 14.972], [5.265, 1.093, 15.649], [2.615, 0.881, 18.125], [5.942, 3.114, 14.412], [4.469, 2.978, 15.687], [7.801, 4.509, 16.084], [1.117, 7.431, 15.241], [10.753, 1.717, 15.06], [2.013, 8.364, 13.573]]}, "run_times": ["melt and quench of 2 cells with the learned potential PET-MAD, 64 runs (168 atoms): 4,384 to 7,392 s each on 4 vCPUs (AMD EPYC).", "r²SCAN relaxation, 128 runs (168 atoms): 112 to 1,447 s each on 16 vCPUs (AMD EPYC, Intel Xeon).", "HSE06 single point, 4 runs (168 atoms): 461 to 690 s each on 16 vCPUs (AMD EPYC, Intel Xeon)."]}